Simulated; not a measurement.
{"series": "Loss of OiPr from M(OiPr) as a radical, in the gas", "what_changes": "the central atom, M", "about": "These values are gathered from the members' own records, and the series may have further members that aren't given here. A pair of members is compared in the methods that have both. The methods disagree on it if two put it in opposite orders, each by more than any stated margin, and it's otherwise too close to tell if one is within that margin. Signs are counted likewise. A percentage is null where the mean size is within the margin. Agreement between methods doesn't show that they're right.", "quantities": [{"quantity": "the reaction's enthalpy at 298 K, in kJ/mol", "methods_and_checks": [{"for": ["Li(OiPr)", "Ga(OiPr)", "In(OiPr)"], "about": "Single points, in Gaussian bases, on PBE0-D3(BJ) structures, with shared vibrational and spin–orbit terms. CCSD(T) is in a triple-zeta basis, with MP2's correction to quadruple zeta. A member may never have been made. The check that follows covers only the members that are marked as within it. On 36 measured main-group bond enthalpies (nearly all to H, halogens or alkyls, and none of them to Ga or In), ωB97M-V is off by a mean of 10 kJ/mol (3.1%), and passes the marks that were set beforehand."}, {"for": ["Cu(OiPr)"], "about": "Single points, in Gaussian bases, on PBE0-D3(BJ) structures, with shared vibrational and spin–orbit terms. CCSD(T) is in a triple-zeta basis, with MP2's correction to quadruple zeta. A member may never have been made. The check that follows covers only the members that are marked as within it. On 30 measured transition metals' bond enthalpies (nearly all to F, Cl or methyl, and none of them to Zr or Hf), ωB97M-V is off by a mean of 18 kJ/mol (4.8%), and passes the marks that were set beforehand."}], "members": [{"member": "Li(OiPr)", "ωB97M-V": 382.1, "PBE0-D3(BJ)": 354.3, "r²SCAN-D4": 356.4, "ωB97M(2)": 377.8, "CCSD(T)": 387.7}, {"member": "Cu(OiPr)", "note": "The DFT code warned of Cu in CCSD(T) (reference not lowest), so that method's value is less sure.", "ωB97M-V": 258.9, "PBE0-D3(BJ)": 237.3, "r²SCAN-D4": 260.4, "ωB97M(2)": 270.1, "CCSD(T)": 279.7}, {"member": "Ga(OiPr)", "ωB97M-V": 397.4, "PBE0-D3(BJ)": 386.1, "r²SCAN-D4": 390.6, "ωB97M(2)": 409.0, "CCSD(T)": 407.3}, {"member": "In(OiPr)", "note": "In has a degenerate ground state, whose spin–orbit lowering (about 19 kJ/mol to first order) is treated only roughly, and may be missed in part or wholly. Every method shares that error.", "ωB97M-V": 334.7, "PBE0-D3(BJ)": 324.1, "r²SCAN-D4": 327.8, "ωB97M(2)": 345.4, "CCSD(T)": 344.6}], "agreement": {"margin": 4.0, "all methods": {"on_each_member's_sign": {"agree": 4, "disagree": 0}, "on_each_pair's_order": {"agree": 6, "disagree": 0}}, "PBE0-D3(BJ) against ωB97M-V": {"on_each_member's_sign": {"agree": 4, "disagree": 0}, "on_each_pair's_order": {"agree": 6, "disagree": 0}, "mean_difference": -17.8, "mean_absolute_difference_as_percent_of_the_mean_size": 5.2, "mean_absolute_difference_in_changes_between_members_as_percent_of_their_mean_size": 13.4}, "r²SCAN-D4 against ωB97M-V": {"on_each_member's_sign": {"agree": 4, "disagree": 0}, "on_each_pair's_order": {"agree": 6, "disagree": 0}, "mean_difference": -9.47, "mean_absolute_difference_as_percent_of_the_mean_size": 3.0, "mean_absolute_difference_in_changes_between_members_as_percent_of_their_mean_size": 17.6}, "ωB97M(2) against ωB97M-V": {"on_each_member's_sign": {"agree": 4, "disagree": 0}, "on_each_pair's_order": {"agree": 6, "disagree": 0}, "mean_difference": 7.3, "mean_absolute_difference_as_percent_of_the_mean_size": 2.8, "mean_absolute_difference_in_changes_between_members_as_percent_of_their_mean_size": 10.4}, "CCSD(T) against ωB97M-V": {"on_each_member's_sign": {"agree": 4, "disagree": 0}, "on_each_pair's_order": {"agree": 6, "disagree": 0}, "mean_difference": 11.6, "mean_absolute_difference_as_percent_of_the_mean_size": 3.4, "mean_absolute_difference_in_changes_between_members_as_percent_of_their_mean_size": 9.9}}}, {"quantity": "the length of the bond that breaks, in Å", "methods_and_checks": ["Relaxed in PBE0-D3(BJ), in the DFT code. On 33 measured gas-phase bond lengths, PBE0-D3(BJ) is off by a mean of 0.009 Å (0.5%), and passes the marks that were set beforehand."], "members": [{"member": "Li(OiPr)", "PBE0-D3(BJ)": 1.584}, {"member": "Cu(OiPr)", "PBE0-D3(BJ)": 1.774}, {"member": "Ga(OiPr)", "PBE0-D3(BJ)": 1.789}, {"member": "In(OiPr)", "PBE0-D3(BJ)": 2.012}]}]}